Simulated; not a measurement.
{"formula": "Fe3O2(BO3)", "space_group": "Pbam", "property": "magnetic ground state among collinear orders", "method": {"name": "r²SCAN+U (U = 2.5 eV on Fe)", "program": "dft", "known_error": "On oxides and halides with a U in our tests, it told rightly whether a magnet has a net moment or is an antiferromagnet in 158 of 184, missed measured ordered moments by 0.3 μB on average, and gave an order to 10 of 11 that really have none. Its competing phases and elements may have used one too. Put on one zero, their energies agreed within 0.13 meV per atom in nine of ten, but about one magnetic run in fifty ended in another state."}, "notes": ["The moments are spins alone, and a site's is that within a sphere whose radius is about 0.4 of its atom's shortest bond.", "A label such as Fe1 counts that element's sites, in the structure's order.", "In our tests on oxides, the gap in r²SCAN with a U missed measured ones by 0.5 eV on average, and was about as often too wide as too narrow."], "caution": "Some of these results are doubtful; see the notes after them.", "structure": {"cell": {"a": 9.513, "b": 12.316, "c": 3.08}, "sites": [["Fe", "2a", 0, 0, 0], ["Fe", "2d", 0, 0.5, 0.5], ["Fe", "4g", 0.2444, 0.387, 0], ["Fe", "4h", -0.0018, 0.2261, 0.5], ["B", "4g", 0.2349, 0.638, 0], ["O", "4g", 0.1209, 0.1383, 0], ["O", "4g", 0.1598, 0.542, 0], ["O", "4g", 0.1628, 0.7352, 0], ["O", "4h", 0.1174, 0.918, 0.5], ["O", "4h", 0.1105, 0.3595, 0.5]], "relaxed_in": "r²SCAN+U (U = 2.5 eV on Fe)", "starting_structure": "a measured one from the Crystallography Open Database"}, "values": {"magnetic_order": "antiferromagnetic", "kind_of_order_is_decided_in_this_method": true, "net_moment_μB_per_formula_unit": 0.0, "site_moments_μB": {"Fe1": [3.51, -3.51], "Fe2": [3.4, -3.4], "Fe3": [3.97, -3.97], "Fe4": [3.35, -3.35], "O2": [0.05, -0.05], "O3": [0.05, -0.05]}, "list_of_orders": [{"order": "the ground state's order (spins opposed in all of the Fe1–Fe1 pairs at 3.08 Å, all of the Fe2–Fe4 pairs at 3.39 Å, all of the Fe1–Fe3 pairs at 4.16 Å, none of the Fe4–Fe4 pairs at 4.81 Å and all of the Fe1–Fe3 pairs at 5.32 Å)", "energy_meV_per_magnetic_atom": -53}, {"order": "spins opposed in all of the Fe1–Fe1 pairs at 3.08 Å, all of the Fe2–Fe4 pairs at 3.39 Å, all of the Fe1–Fe3 pairs at 4.16 Å, all of the Fe4–Fe4 pairs at 4.81 Å and all of the Fe1–Fe3 pairs at 5.32 Å", "energy_meV_per_magnetic_atom": -53}, {"order": "spins opposed in all of the Fe1–Fe1 pairs at 3.08 Å, all of the Fe2–Fe4 pairs at 3.39 Å, all of the Fe1–Fe3 pairs at 4.16 Å, none of the Fe4–Fe4 pairs at 4.81 Å and none of the Fe1–Fe3 pairs at 5.32 Å", "energy_meV_per_magnetic_atom": -51}, {"order": "parallel spins", "energy_meV_per_magnetic_atom": 0}]}, "ground_state": {"method": "r²SCAN+U", "program": "dft", "energy_above_hull_meV_per_atom": 0}, "notes_on_the_results": {"notes": ["By their coarse meshes of k-points, the list's energies can be several meV off.", "The lowest calculated mixture of competing phases rests on the fitted energy of Fe, with which that metal's compounds are usually off by 0.1 eV for each of its atoms, and seldom by over 0.3. Alloys and other metal-rich compounds of Fe are left out in r²SCAN+U, and one of them might lower the mixture.", "Spins are parallel out to 2.80 Å, and opposed in all of the Fe1–Fe1 pairs at 3.08 Å and in all of the Fe2–Fe2 pairs at 3.08 Å. The pairs that O bridges at over 140° are Fe–O–Fe at 4.16 Å (162°), all opposed.", "This is the lowest state found from 70 collinear starts. The list's distances and energies, per Fe, are from rougher runs with fewer k-points, on the structure relaxed from parallel spins. With the two compared states relaxed and with the full k-points, this state lies 55 meV per Fe below parallel spins. The list leaves out further states, from −51 up.", "In its magnetic order, a distortion shifts atoms by up to 0.03 Å, which is averaged out in the structure that is given. Before that averaging, Fe3 has 6 O at 2.01 to 2.07 Å.", "The electrons with a U may settle in several states, and this is the lowest that a search found in this cell."]}}